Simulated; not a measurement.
{"formula": "Bi2O3", "space_group": "Pccn", "property": "Seebeck coefficient against doping and temperature", "of": {"carriers": "holes"}, "method": {"name": "Boltzmann equation at a constant relaxation time, on HSE06's bands with spin–orbit coupling, as our own script fitted them to its levels and r²SCAN's", "program": "The DFT code and BoltzTraP2 26.3.1", "known_error": "In our only tests with gaps over 1 eV in r²SCAN, on three oxides and TiCoSb, whose gaps reach 2.2 eV, it fell short of all 14 measured coefficients, typically by a third. Our checks add no k-points between the lines that a note describes, so a value can occasionally be off by several times what they show, above all where many bands cross near an edge, as in a supercell."}, "notes": ["Each mass is that of one parabolic band with as many holes and the same conductivity or Seebeck coefficient.", "The values without an axis are for grains of all orientations side by side.", "While one sign of carrier conducts, the coefficient depends on how the relaxation time changes with energy, and not on its length. The second set of values has scattering in proportion to the density of states, which in doped crystals missed measurements by more, nearly always falling short, and sometimes had the wrong sign.", "Doping only moves the Fermi level in the static crystal's bands, which is crude at 10²¹ per cm³. Phonon drag and polarons are left out, and whether the crystal can be so doped or so heated isn't calculated."], "values": {"net_doping_per_cm3": [1e+18, 1e+19, 1e+20, 1e+21], "seebeck_coefficient_microvolt_per_K": {"300 K": [526, 329, 151, 70], "600 K": [652, 454, 266, 129], "900 K": [731, 533, 339, 168]}, "seebeck_coefficient_with_scattering_by_density_of_states_microvolt_per_K": {"300 K": [466, 270, 89, -25], "600 K": [563, 365, 172, 24], "900 K": [633, 435, 240, 72]}, "seebeck_coefficient_by_axis_microvolt_per_K": {"a": {"300 K": [526, 330, 151, 75], "600 K": [650, 453, 264, 124], "900 K": [722, 524, 330, 154]}, "b": {"300 K": [519, 323, 142, 38], "600 K": [627, 430, 239, 97], "900 K": [704, 506, 312, 147]}, "c": {"300 K": [558, 362, 190, 122], "600 K": [725, 527, 338, 180], "900 K": [789, 591, 394, 206]}}, "conductivity_over_relaxation_time_1e18_per_ohm_m_s": {"300 K": [0.023, 0.23, 2.0, 10], "600 K": [0.015, 0.15, 1.4, 9.2], "900 K": [0.01, 0.1, 0.99, 7.9]}, "conductivity_over_relaxation_time_by_axis_1e18_per_ohm_m_s": {"a": {"300 K": [0.018, 0.17, 1.5, 7.8], "600 K": [0.011, 0.11, 1.0, 7.0], "900 K": [0.0077, 0.076, 0.74, 5.8]}, "b": {"300 K": [0.043, 0.42, 3.7, 15], "600 K": [0.024, 0.24, 2.2, 12], "900 K": [0.015, 0.15, 1.4, 10]}, "c": {"300 K": [0.0083, 0.083, 0.82, 8.1], "600 K": [0.0083, 0.083, 0.83, 8.4], "900 K": [0.008, 0.08, 0.8, 7.8]}}, "fermi_level_below_the_valence_band_top_eV": {"300 K": [-0.1, -0.03, 0.04, 0.17], "600 K": [-0.27, -0.15, -0.02, 0.14], "900 K": [-0.47, -0.29, -0.11, 0.09]}, "conductivity_mass_in_electron_masses": {"300 K": [1.2, 1.2, 1.4, 2.8], "600 K": [1.9, 1.9, 2.1, 3.1], "900 K": [2.8, 2.8, 2.9, 3.6]}, "seebeck_mass_in_electron_masses": {"300 K": [1.3, 1.3, 1.3, 2.4], "600 K": [1.7, 1.7, 1.8, 2.5], "900 K": [2.1, 2.1, 2.1, 2.4]}, "highest_power_factor_over_relaxation_time_1e10_W_per_m_K2_s": {"300 K": 4.9, "600 K": 15, "900 K": 22}, "doping_at_that_power_factor_per_cm3": {"300 K": 1e+21, "600 K": 1e+21, "900 K": 1e+21}, "seebeck_coefficient_at_that_power_factor_microvolt_per_K": {"300 K": 70, "600 K": 129, "900 K": 168}, "with_a_coefficient_of_at_least_100_microvolt_per_K": {"highest_power_factor_over_relaxation_time_1e10_W_per_m_K2_s": {"300 K": 4.6}, "doping_at_that_power_factor_per_cm3": {"300 K": 1e+20}, "seebeck_coefficient_at_that_power_factor_microvolt_per_K": {"300 K": 148}}, "gap_of_these_bands_eV": 3.18}, "structure": {"cell": {"a": 5.118, "b": 12.689, "c": 5.602}, "sites": [["Bi", "8e", 0.0418, 0.1261, 0.1823], ["O", "4c", 0.25, 0.25, 0.4902], ["O", "8e", 0.1256, 0.0575, 0.8343]], "relaxed_in": "r²SCAN", "starting_structure": "a measured one from the Crystallography Open Database"}, "ground_state": {"method": "r²SCAN", "program": "dft", "energy_above_hull_meV_per_atom": 0, "magnetic_order": "none"}, "notes_on_the_results": {"notes": ["The bands are r²SCAN's, corrected by a fit to HSE06's own levels at 36 k-points. Near the edges the fit misses a point that is left out of it by about 4 meV, on average.", "The bands have a gap of 3.18 eV, against a gap of 2.61 eV in r²SCAN with spin–orbit coupling.", "The sums count the calculated bands' states within 1.2 eV of the band edges, with BoltzTraP2's limit on the Fermi function's argument (fd._FD_XMAX) set to 60. For the second set, our script finds the mean squared velocity at each energy in bins of 0.005 meV, on up to eight randomly shifted k-meshes.", "BoltzTraP2 interpolated the bands from 459 k-points that symmetry leaves distinct, and misses further points near the edges by about 1 meV. The crystal's lattice planes lie up to 12.7 Å apart, so each k-point near a band edge was put on a line of 16 across the zone, at right angles to those planes. As a check, the sums were repeated with lines of half as many, and with a Fourier series that is smoother from one line to the next, each time with other random shifts. That changes the given tables of Seebeck coefficients and conductivities by 4% or less, with a coefficient's size taken as at least 86 μV/K and at most 500.", "The highest power factor is sought among the dopings of 10¹⁷ to 10²¹ per cm³ that give the coefficient the carriers' own sign, and leave the Fermi level within 0.5 eV of the gap. At 300, 600 and 900 K it is still rising at one of those limits. At 300 K its coefficient is under 100 μV/K in size, so the carriers' own conduction of heat would leave a poor thermoelectric.", "The remaining notes are on the crystal's structure and ground state.", "Without spin–orbit coupling, a wide gap in r²SCAN of an oxide of Bi is typically within about 10% of the measured edge of absorption."]}, "run_times": {"this_property": ["r²SCAN+SOC single point with band energies, 10 runs (20 atoms, 24 k-points): from 15 s (bands at 4 k-points) to 64 s (bands at 73 k-points) on 16 vCPUs, summing to 7.4 min.", "Gaussian-process model of a hybrid's correction to the bands, 3 runs: 1 to 2 s each on 4 vCPUs (Intel Xeon), summing to 5 s.", "HSE06+SOC single point with band energies, 4 runs (20 atoms, 12 k-points, light settings): from 92 s (bands at 6 k-points) to 2.1 min (bands at 9 k-points) on 32 vCPUs (AMD EPYC), summing to 7.0 min.", "BoltzTraP2, band interpolation and Boltzmann transport, 3 runs (20 atoms, 12 bands): from 14 s (249 irreducible k-points) to 20 s (459 irreducible k-points) on 4 vCPUs (AMD EPYC), summing to 54 s.", "Together these used 5.8 vCPU-hours."]}}